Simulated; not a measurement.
{"formula": "FeIrP", "space_group": "F-43m", "property": "optical response and colour of a metal", "method": {"name": "r²SCAN", "program": "dft", "known_error": "In our tests on 21 metals, its reflectance near 633 nm missed the measured one by 4 percentage points in the median, but by 19 to 28 in copper, TiN and AuAl₂, and in an earlier test by 38 in VN."}, "notes": ["The spectrum is that of independent particles, without local fields or spin–orbit coupling. The free electrons' damping isn't calculated, but taken as 0.1 eV. The transitions between bands are smeared by 0.1 eV, and their lifetimes, which would smooth peaks and dips, are left out.", "A reflectance is a flat surface's at normal incidence, and the colour is that of its mirror reflection in daylight. They and ε are means over polarisations. The film is free-standing and has that mean ε, and the sunlight is AM1.5G. The sphere is far smaller than the wavelength, and a value for a range is a mean over photon energy. The dip is the lowest clear local minimum from 390 to 750 nm, and its place is only rough.", "These are the figures of the magnetic order that is given, and can change much with that order. The plasma energy and colour can be far off if the moments are false. Its magnetic order, with its orbitals, has less symmetry than the structure, and so adds to any difference between polarisations. Domains, or warmth, would average that part out.", "The lowest plasmon is taken as the first energy at which ε₁ rises through zero with an ε₂ under 2, or under 5 if that zero is sharp. The strongest peak of energy loss can lie far higher. Over 8 eV ε₁ often grazes zero, so the plasmon can be many eV wide, and another zero could have counted. Its energy hasn't been tested against measurement.", "The remaining notes are on the crystal's structure and ground state.", "r²SCAN puts the magnetic metals Cr, Fe and Co too low in energy beside many of their compounds, so one that has been made can seem unstable, most of all where that element is among its competing phases.", "r²SCAN can give a metal moments that are too large, or that the real one lacks, and can choose the wrong order."], "caution": "The crystal's structure or ground state is in some doubt; see the notes after the results.", "values": {"unscreened_plasma_energy_of_free_electrons_eV": 4.14, "polarisation_of_plasmon_and_onset": "in the direction in which the crystal conducts best", "lowest_plasmon_eV": 22.37, "interband_onset_eV": null, "reflectance_percent": {"450 nm": 62, "550 nm": 58, "633 nm": 60, "650 nm": 61}, "permittivity_at_633_nm": {"ε1": -3.7, "ε2": 24}, "dip_in_reflectance": {"wavelength_nm": 520, "reflectance_percent": 56}, "interband_ε2": {"0.5 eV": 67, "0.75 eV": 74, "1 eV": 43, "1.25 eV": 28, "1.5 eV": 35, "2 eV": 24, "3 eV": 11, "5 eV": 7.3}, "plasmonic_quality_−ε1/ε2_at_633_nm": 0.15, "colour_CIELAB": {"L*": 81, "a*": 2, "b*": -1, "C*": 2}, "sunlight_absorbed_by_an_opaque_piece_percent": 38, "daylight_through_a_10_nm_film_percent": 19, "width_of_hyperbolic_range_eV": null, "absorption_of_a_small_sphere_in_water_um2_per_um3": {"400 to 700 nm": 15, "700 to 1350 nm": 4.2}, "mean_interband_ε2_from_800_to_2500_nm": 47}, "structure": {"cell": {"a": 5.431}, "sites": [["Fe", "4a", 0, 0, 0], ["Ir", "4b", 0.5, 0.5, 0.5], ["P", "4c", 0.25, 0.25, 0.25]], "relaxed_in": "r²SCAN", "starting_structure": "a calculated one from the Alexandria database"}, "ground_state": {"method": "r²SCAN", "program": "dft", "energy_above_hull_meV_per_atom": 204, "magnetic_order": "antiferromagnetic"}, "notes_on_the_results": {"notes": ["The free electrons' plasma energy is 4.14 eV (4.4 at 38° from a, 4.4 at 38° from c and 3.6 at 55° from b). The plasmon is given for light polarised in the direction in which the crystal conducts best. That polarisation's ε₁ first rises through zero at 1.35 eV, but with an ε₂ of 29 that is too damped to count as a plasmon. The lowest zero that is sharp, or has little loss, is the plasmon at 22.37 eV.", "Up to 8 eV, the mean ε₂ of the transitions between bands has local peaks of 73 at 0.7 eV, 9.0 at 4.6 eV and 8.9 at 6.0 eV. For light polarised in the direction in which the crystal conducts best, the ε₂ of the transitions between bands is already over 1 at 0.3 eV, the lowest energy that is looked at, so no onset is given. A clear window, in which it stays under 1 just above the plasmon, is looked for only where the plasmon lies under 5 eV.", "At 633 nm, depending on the polarisation, the reflectance runs from 59 to 61%, a contrast of 3 points by the unrounded values.", "Between 0.5 and 5 eV, a small sphere of it in water absorbs with its most prominent peak at 4.08 eV, where its cross-section for each volume is 55 μm² per μm³ and ε is −1.2 + 6.4i for the polarisation that absorbs most. The sphere's plasmon needs ε₁ near −3.5 and a small ε₂.", "From 1.46 eV to 1.74 eV, ε₁ is negative for one polarisation and positive for another, and that is the widest of several such stretches. But to count as hyperbolic it has to be larger in size than ε₂ in both, and no such range is 0.05 eV wide. Within that stretch it comes nearest at 1.54 eV, where ε is −1.7 + 31i at 45° from a and 2.5 + 41i at 55° from a.", "The order of its spins splits polarisations that the structure makes alike, so its contrast between polarisations and any hyperbolic range may owe something to that order, and aren't given as values.", "The remaining notes are on the crystal's structure and ground state.", "Another structure of this formula, one built by analogy with a form of FeCoP, in space group Pnma, lies 67 meV per atom below the crystal.", "In its magnetic order, a distortion strains the crystal by up to 1.0% and shifts atoms by up to 0.01 Å, which is averaged out in the structure that is given."]}, "run_times": {"this_property": ["r²SCAN single point with independent-particle optics (6 atoms, 1,323 k-points, 85 bands, k·p interpolation between the k-points, spin-polarised): 2.0 min on 4 vCPUs (AMD EPYC)."]}}